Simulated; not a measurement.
{"formula": "SrAgScTe3", "space_group": "Pnma", "property": "Bader charges", "method": {"name": "r²SCAN+rVV10, with Bader's analysis of the density", "program": "our DFT code", "known_error": "In our tests on over 100 crystals, our DFT code's and VASP's mean charges of an element differed by 0.01 e in the median, and by about 0.3 e at most, in perchlorates, where our DFT code's match a calculation with all the electrons."}, "notes": ["Sites are numbered by element in the order of the structure's list, and are given only where an element's atoms differ by 0.05 e or more.", "A Bader charge is not an oxidation state: in a salt it's usually smaller, and in an alloy it also counts how the atoms share the space.", "Our own script averages the atoms' charges, and gives any maximum of the density on a bond between two like atoms of a non-metal or metalloid to those atoms.", "The values leave out spin–orbit coupling.", "The remaining notes are on the crystal's structure and ground state.", "r²SCAN+rVV10 puts Cu's and Ag's filled d levels too high, so such a compound's gap is typically 0.6 to 1.1 eV too narrow, and can close.", "With spin–orbit coupling a gap in r²SCAN+rVV10 is usually too narrow, so it needn't be nearer the real one than the gap without."], "caution": "The crystal's structure or ground state is in some doubt; see the notes after the results.", "structure": {"cell": {"a": 14.368, "b": 4.301, "c": 11.276}, "sites": [["Ag", "4c", 0.0075, 0.25, 0.0859], ["Sr", "4c", 0.2756, 0.25, 0.5511], ["Sc", "4c", 0.4871, 0.25, 0.8296], ["Te", "4c", 0.1172, 0.25, 0.8683], ["Te", "4c", 0.1451, 0.25, 0.2616], ["Te", "4c", 0.3987, 0.25, 0.0643]], "relaxed_in": "r²SCAN+rVV10", "starting_structure": "a calculated one from the Open Quantum Materials Database"}, "values": {"mean_charges_e": {"Ag": 0.0, "Sr": 1.48, "Sc": 1.7, "Te": -1.06}, "charges_of_unlike_sites_e": {"Te1": -0.84, "Te2": -1.11, "Te3": -1.23}, "mean_basin_volumes_Å3": {"Ag": 20.8, "Sr": 20.2, "Sc": 11.9, "Te": 40.4}}, "ground_state": {"method": "r²SCAN+rVV10", "program": "our DFT code", "energy_above_hull_meV_per_atom": 0, "magnetic_order": "none"}, "notes_on_the_results": {"notes": ["The remaining notes are on the crystal's structure and ground state.", "The ground state's band edges weren't searched for again with spin–orbit coupling, so its gap with that may be too wide."]}, "run_times": {"this_property": ["Our DFT code, r²SCAN+rVV10 single point with Bader charges (24 atoms, 56 k-points): 33 s on 16 vCPUs (AMD EPYC)."]}}